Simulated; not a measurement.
{"formula": "ScAgAuIn", "space_group": "F-43m", "property": "optical response and colour of a metal", "method": {"name": "r²SCAN", "program": "dft", "known_error": "In our tests on 21 metals, its reflectance near 633 nm missed the measured one by 4 percentage points in the median, but by 19 to 28 in copper, TiN and AuAl₂, and in an earlier test by 38 in VN."}, "notes": ["The spectrum is that of independent particles, without local fields or spin–orbit coupling. The free electrons' damping isn't calculated, but taken as 0.1 eV. The transitions between bands are smeared by 0.1 eV, and their lifetimes, which would smooth peaks and dips, are left out.", "A reflectance is a flat surface's at normal incidence, and the colour is that of its mirror reflection in daylight. They and ε are means over polarisations. The film is free-standing and has that mean ε, and the sunlight is AM1.5G. The sphere is far smaller than the wavelength, and a value for a range is a mean over photon energy. The dip is the lowest clear local minimum from 390 to 750 nm, and its place is only rough.", "r²SCAN puts the filled d bands of Ag and Au too high, so any transitions from them begin too low, in a true metal by some tenths of an eV.", "The lowest plasmon is taken as the first energy at which ε₁ rises through zero with an ε₂ under 2, or under 5 if that zero is sharp. The strongest peak of energy loss can lie far higher. Over 8 eV ε₁ often grazes zero, so the plasmon can be many eV wide, and another zero could have counted. Its energy hasn't been tested against measurement."], "structure": {"cell": {"a": 6.73}, "sites": [["Sc", "4a", 0, 0, 0], ["Ag", "4c", 0.25, 0.25, 0.25], ["Au", "4d", 0.75, 0.75, 0.75], ["In", "4b", 0.5, 0.5, 0.5]], "relaxed_in": "r²SCAN", "starting_structure": "a calculated one from the Alexandria database"}, "values": {"unscreened_plasma_energy_of_free_electrons_eV": 4.91, "lowest_plasmon_eV": 11.5, "interband_onset_eV": null, "reflectance_percent": {"450 nm": 47, "550 nm": 53, "633 nm": 61, "650 nm": 63}, "permittivity_at_633_nm": {"ε1": -6.9, "ε2": 18}, "dip_in_reflectance": {"wavelength_nm": 410, "reflectance_percent": 42}, "interband_ε2": {"0.5 eV": 11, "0.75 eV": 18, "1 eV": 17, "1.25 eV": 35, "1.5 eV": 29, "2 eV": 17, "3 eV": 11, "5 eV": 10}, "plasmonic_quality_−ε1/ε2_at_633_nm": 0.38, "colour_CIELAB": {"L*": 78, "a*": 3, "b*": 7, "C*": 8}, "sunlight_absorbed_by_an_opaque_piece_percent": 43, "daylight_through_a_10_nm_film_percent": 28, "absorption_of_a_small_sphere_in_water_um2_per_um3": {"400 to 700 nm": 18, "700 to 1350 nm": 4.5}, "mean_interband_ε2_from_800_to_2500_nm": 23}, "ground_state": {"method": "r²SCAN", "program": "dft", "energy_above_hull_meV_per_atom": 31, "magnetic_order": "none"}, "notes_on_the_results": {"notes": ["The mean ε₁ first rises through zero at 0.91 eV, but with an ε₂ of 19 that is too damped to count as a plasmon. The lowest zero that is sharp, or has little loss, is the plasmon at 11.50 eV.", "Up to 8 eV, the mean ε₂ of the transitions between bands has local peaks of 34 at 1.3 eV, 10 at 4.9 eV and 5.6 at 6.7 eV. It is already over 1 at 0.3 eV, the lowest energy that is looked at, so no onset is given. A clear window, in which it stays under 1 just above the plasmon, is looked for only where the plasmon lies under 5 eV.", "Between 0.5 and 5 eV, a small sphere of it in water absorbs with its most prominent peak at 4.56 eV, where its cross-section for each volume is 61 μm² per μm³ and ε is −2.1 + 7.8i. The sphere's plasmon needs ε₁ near −3.5 and a small ε₂."]}, "run_times": {"this_property": ["r²SCAN single point with independent-particle optics (4 atoms, 9×9×9 k-mesh, 60 bands, k·p interpolation between the k-points): 26 s on 4 vCPUs (AMD EPYC)."]}}